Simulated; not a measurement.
{"formula": "Cs3Pu3SbSe8", "space_group": "R-3m", "property": "plasma frequency and Fermi velocity", "method": {"name": "r²SCAN+rVV10", "program": "The DFT code and BoltzTraP2 26.3.1", "known_error": "In our tests on 28 metals, its plasma frequencies missed the measured ones by 13% in the median and were mostly too high, most of all in the magnets Fe and FeSn, at 1.7 and 2.6 times the measured."}, "notes": ["BoltzTraP2 interpolated the bands from 146 irreducible k-points. The sums over the Fermi surface are at 300 K, without spin–orbit coupling. The plasma frequency is Drude's, unscreened. All electrons are taken to have one mean free path λ, which isn't calculated. Correlations that make electrons heavier are left out.", "In reality an actinide's 5f bands are much changed by spin–orbit coupling and by correlation, which are left out, so these figures are only a rough guide wherever those bands reach the Fermi level.", "These are the figures of the magnetic order that is given, and can change much with that order.", "The remaining notes are on the crystal's structure and ground state.", "A partly filled 5f shell has several states in r²SCAN, and a calculation can end in one that is up to 0.1 eV per atom above the lowest, with another gap and another ranking of the magnetic orders.", "r²SCAN+rVV10 can give a metal moments that are too large, or that the real one lacks, and can choose the wrong order."], "caution": "Some of these results are doubtful; see the notes after them.", "values": {"plasma_frequency_eV": 0.26, "rms_fermi_velocity_1e5_m_per_s": 0.34, "resistivity_times_mean_free_path_1e-16_ohm_m2": 339, "lowest_plasma_frequency_eV": 0.05, "highest_plasma_frequency_eV": 0.32, "resistivity_times_mean_free_path_along_best_axis_1e-16_ohm_m2": 238, "resistivity_times_mean_free_path_along_worst_axis_1e-16_ohm_m2": null, "spin_polarisation_of_current_percent": 100}, "structure": {"cell": {"a": 8.489, "c": 25.097}, "sites": [["Cs", "9d", 0.5, 0, 0.5], ["Pu", "9e", 0.5, 0, 0], ["Sb", "3a", 0, 0, 0], ["Se", "6c", 0, 0, 0.2709], ["Se", "18h", 0.167, 0.833, 0.6059]], "relaxed_in": "r²SCAN+rVV10", "starting_structure": "a calculated one from the Alexandria database"}, "ground_state": {"method": "r²SCAN+rVV10", "program": "dft", "energy_above_hull_meV_per_atom": 16, "magnetic_order": "ferromagnetic", "kind_of_order_is_decided_in_this_method": false}, "notes_on_the_results": {"notes": ["The plasma frequency is 0.32 eV in the ab plane and 0.05 along c, with a root mean square of 0.26.", "The resistivity times λ is 238 × 10⁻¹⁶ Ω m² in the ab plane and 2200 along c, with a harmonic mean of 339. A product of over 999 isn't given as a value, since it is only rough, and the k-mesh's noise can make it far too low.", "The mean plasma frequency is 0.26 eV for the majority spin and 0.00 eV for the minority spin, which add in squares. In these sums the two spins have 0.79 and 0.00 states per eV and atom. With one relaxation time, the current's spin polarisation is 100%, in favour of the majority spin.", "A plasma frequency under 0.2 eV may be mostly the k-mesh's noise.", "The remaining notes are on the crystal's structure and ground state.", "The ground state's moments on plutonium are the spins alone, without the orbital moments that spin–orbit coupling brings. The real moments on plutonium, and their order, may be quite different, or they may vanish.", "The magnetic order is undecided, since the lowest states are too close to rank with confidence.", "The ground state's Fermi level lies less than 0.1 eV below a gap of about 0.4 eV, with 1 hole between them for every 15 atoms. r²SCAN puts the filled 5f levels of plutonium too high and the empty ones too low, which can close a gap, and then makes its magnetic order unreliable."]}, "run_times": {"this_property": ["r²SCAN+rVV10 single point with band energies, 5 runs (15 atoms, 200 k-points, spin-polarised): from 92 s (bands at 146 k-points) to 9.4 min (bands at 320 k-points) on 16 vCPUs, summing to 26 min.", "BoltzTraP2, band interpolation and Boltzmann transport, 3 runs (15 atoms, 7 bands): from 2 s (146 irreducible k-points) to 3 s (55 irreducible k-points) on 4 vCPUs (AMD EPYC), summing to 8 s.", "Together these used 7.0 vCPU-hours."]}}